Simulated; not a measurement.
{"formula": "GdTbO2Se", "space_group": "P3m1", "property": "refractive index and optical absorption", "method": {"name": "r²SCAN by independent particles, moved to HSE06's gap, without excitons, local fields, phonons or spin–orbit coupling", "program": "our DFT code", "known_error": "We have no test on magnets or with 4f electrons held in the core, and in our tests on 54 other crystals with direct gaps over 1.2 eV, it missed the refractive index measured below the gap by 3% on average."}, "notes": ["In a magnet one shift for all transitions is crude, and those within an ion's own shell, which colour many such crystals, are missing. The 4f electrons of Tb are held in the core, so every transition from or to them is missing, and the real crystal can absorb light below these onsets. r²SCAN misplaces the f levels of Gd, so the transitions from or to them are unreliable.", "Spin–orbit coupling, which is left out, may lower the onsets.", "The onsets share the error of HSE06's gap. In our tests on six semiconductors with 4f electrons in the core, HSE06's gap was narrower than the measured one, mostly an edge of absorption, by 0.35 eV on average and by up to 0.6.", "The remaining notes are on the crystal's structure and ground state.", "Tb is calculated as trivalent, with its 4f electrons held in the core, so their moment and levels are left out. Its PAW file is pslibrary's, regenerated with an added f projector that was set by agreement with VASP.", "Tb's filled 4f level can really lie above the anions' bands, and narrow the gap greatly.", "The gap in r²SCAN is usually too narrow, unless a real 4f level lies inside it.", "r²SCAN can choose the wrong magnetic order, or give one to a crystal that really has none."], "values": {"refractive_index_at_long_wavelengths": 2.25, "electronic_permittivity": 5.08, "refractive_index_at_589_nm": 2.33, "refractive_index_at_589_nm_by_polarisation": {"across c": 2.31, "along c": 2.35}, "birefringence_at_long_wavelengths": 0.038, "birefringence_at_589_nm": 0.04, "abbe_number": 24, "onset_of_direct_absorption_at_1_per_μm_eV": 3.92, "onset_above_band_gap_eV": 0.76, "onset_of_direct_absorption_at_10_per_μm_eV": 4.58, "direct_absorption_at_589_nm_per_μm": 0, "efficiency_of_an_ideal_solar_cell_0.5_μm_thick_by_direct_absorption_percent": 0.3}, "structure": {"cell": {"a": 3.87, "c": 6.849}, "sites": [["Gd", "1a", 0, 0, 0], ["Tb", "1b", "1/3", "2/3", 0.4194], ["O", "1a", 0, 0, 0.3371], ["O", "1b", "1/3", "2/3", 0.0868], ["Se", "1c", "2/3", "1/3", 0.7082]], "relaxed_in": "r²SCAN", "starting_structure": "a calculated one from the Open Quantum Materials Database"}, "ground_state": {"method": "r²SCAN", "program": "our DFT code", "energy_above_hull_meV_per_atom": 1, "magnetic_order_without_the_4f_moments_of_Tb": "antiferromagnetic"}, "notes_on_the_results": {"notes": ["Every transition is moved up by 0.70 eV, which makes the least direct gap 3.37 eV, as in HSE06. The band gap in HSE06 is 3.16 eV, and without phonons nothing is absorbed between the two.", "The transition across r²SCAN's least direct gap is weak: its Kane energy 2|p|²/m is 0.02 eV, as a mean over polarisations (0.03 across c and 0.00 along c). That is summed over the 2 transitions within about 0.03 eV of the lowest. The first transition at that point whose mean Kane energy is 1 eV or more lies 0.79 eV higher.", "Direct absorption that is under 1 per μm, but can still matter in a thick piece, begins at the least direct gap of 3.37 eV.", "Some polarisation reaches 1 per μm at 3.89 eV, and at 3.98 eV all of them do, a spread of 0.10 eV. By axis, it is first reached at 3.90 eV across c and 3.98 eV along c.", "Up to 10 eV, the mean ε₂, smoothed by 0.1 eV, has a peak of 11 at 7.9 eV.", "Sunlight (AM1.5G) offers 1.2 mA/cm² above the band gap of 3.16 eV, of which a film 500 nm thick on a mirror, with no reflection at its front, absorbs 0.1 by direct transitions. With only the radiative loss of a perfect absorber with that gap, a film's efficiency would be 0.3%."]}, "run_times": {"this_property": ["Our DFT code, HSE06 single point with band energies (20 atoms, 3×3×3 k-mesh, bands at 5 k-points, spin-polarised): 11 min on 16 vCPUs (Intel Xeon).", "Our DFT code, r²SCAN single point with independent-particle optics (20 atoms, 144 k-points, 253 bands, k·p interpolation between the k-points, spin-polarised): 8.3 min on 16 vCPUs (Intel Xeon).", "Our DFT code, r²SCAN single point with independent-particle optics (20 atoms, 144 k-points, 1 k-point for the optics, 103 empty bands, spin-polarised): 2.2 min on 16 vCPUs (Intel Xeon).", "Together these used 5.6 vCPU-hours."]}}